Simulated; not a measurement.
{"material": "amorphous In₁₆Ge₆Te₆₁Se₁₇", "family": "selector and phase-change alloys", "design": {"base": "Te", "second": "Ge", "second_percent": 6, "third": "Se", "third_percent": 17, "fourth": "In", "fourth_percent": 16}, "nominal_atomic_percent": {"Ge": 6.0, "In": 16.0, "Se": 17.0, "Te": 61.0}, "method": "One cell of this glass, which learned potentials quenched from the melt and DFT then relaxed. One cell's values scatter about the glass's. The melts were cooled under a load, which was chosen to bring six trial glasses near their measured densities. So fast a quench leaves more disorder than a real glass has, and the composition may really crystallise or unmix. VASP then calculated the cells in r²SCAN+rVV10 at one k-point, without spin. A cell counts as relaxed if no force is over 0.15 eV/Å. A learned potential proposes how the ions follow a strain or a field, and directions in which it slides are pinned. That can leave one cell's modulus a fifth too high. The moduli are Voigt's averages, an upper bound. Neighbours are counted within 0.4 Å of the sum of their covalent radii but not across four-membered rings, and their means are over the atoms. The mean bond length averages each kind of bond's median. The formation energy is from the elements' crystals and molecules, whose runs had their own cutoff and k-meshes, with no correction. The electrons' responses are plain r²SCAN's. The spectrum is of independent electrons on a finer mesh, with the empty bands raised by HSE06's shift. Tauc's line is fitted where α is 100,000 to 400,000 per cm. The index is at 1550 nm, from that spectrum alone. The index leaves out the defects' absorption, below the Tauc gap or under 0.25 eV in r²SCAN. A nearly gapless cell's index can be a fifth from the others'.", "check_against_measurements": {"summary": "Against measurements on chalcogenide films and glasses, this method's mean error, and its root-mean-square error in a change, were: density 3% low and 4% (32 cases, and 1 with no value); Young's modulus 14% low and 20% (32 cases); index 7% high and 11% (18 cases); dielectric constant κ 4% high and 24% (8 cases, and 2 with no value); Tauc gap 22% low and 29% (27 cases). Over amorphous materials of all sorts, they were 1% high and 2% for 50 bond lengths, and 1% high and 13% for 53 coordination numbers. Between like materials the Tauc gap did no better than predicting no change. There were too few cases to judge dielectric constant κ. No formation energy or thermal conductivity was compared.", "properties": {"density": {"bar": "met", "least_change_taken_as_resolved": "10%"}, "Young's modulus": {"bar": "missed, with an error in a change of 20%, against a bar of 13% and 44% for predicting no change", "least_change_taken_as_resolved": "22%"}, "refractive index": {"bar": "missed, with an error in a change of 11%, against a bar of 3.5% and 22% for predicting no change", "least_change_taken_as_resolved": "13%"}, "mean bond length": {"bar": "missed, with an error in a change of 2.7% among films, against a bar of 2% and 22% for predicting no change", "least_change_taken_as_resolved": "4%"}, "mean coordination number": {"bar": "missed, with an error in a change of 13% (15% among films), against a bar of 10% and 69% for predicting no change", "least_change_taken_as_resolved": "17%"}}, "failed": {"Tauc gap, between like materials": "an error in a change of 29%, against a bar of 9% and 24% for predicting no change"}}, "atoms_in_the_cell": {"Ge": 6, "In": 16, "Se": 17, "Te": 61}, "density_g_per_cm3": 5.549, "youngs_modulus_gpa": 20.725, "mean_coordination": 2.94, "mean_bond_length_angstrom": 2.77, "formation_energy_ev_per_atom": -0.147, "bulk_modulus_gpa": 16.92, "shear_modulus_gpa": 7.996, "failures": [], "structure_from_the_learned_potential": {"cubic_cell_side_angstrom": 14.84, "positions_angstrom": {"Ge": [[0.777, 13.277, 5.931], [6.535, 14.155, 5.2], [13.852, 7.742, 12.142], [14.018, 3.071, 9.773], [3.776, 10.781, 1.426], [9.686, 6.127, 11.859]], "In": [[14.156, 3.742, 3.141], [8.66, 12.78, 13.295], [3.911, 0.414, 7.382], [12.331, 14.623, 11.379], [6.792, 10.988, 6.593], [0.602, 14.569, 9.109], [2.863, 2.785, 0.309], [8.361, 14.69, 9.049], [1.875, 14.004, 1.073], [6.732, 8.473, 10.484], [2.556, 11.368, 7.989], [2.586, 7.938, 9.486], [0.916, 0.961, 12.44], [5.441, 5.326, 14.503], [2.28, 6.283, 1.353], [2.478, 5.404, 12.692]], "Se": [[4.265, 4.38, 1.844], [0.892, 4.448, 14.664], [0.016, 13.572, 11.509], [3.004, 0.47, 13.878], [3.71, 7.305, 14.07], [3.933, 12.982, 2.235], [14.624, 12.316, 7.863], [4.389, 3.611, 12.843], [1.44, 2.409, 10.313], [6.366, 13.504, 7.51], [4.693, 0.782, 4.922], [12.936, 1.096, 9.043], [2.778, 12.169, 5.505], [10.192, 4.535, 13.573], [1.222, 0.734, 6.61], [4.891, 9.853, 7.956], [3.17, 13.678, 9.311]], "Te": [[7.961, 1.056, 12.816], [1.334, 1.467, 2.653], [0.012, 12.172, 0.235], [10.448, 0.873, 0.392], [14.088, 12.681, 3.907], [14.261, 10.042, 10.77], [8.191, 4.882, 10.106], [12.447, 6.977, 5.877], [4.752, 6.469, 10.348], [7.677, 2.188, 7.178], [10.595, 13.882, 7.321], [1.199, 5.755, 4.103], [13.285, 1.924, 13.382], [9.31, 10.1, 7.425], [11.83, 5.297, 2.562], [9.883, 3.893, 7.58], [12.523, 6.696, 0.291], [12.732, 4.25, 11.812], [11.509, 13.294, 13.796], [11.483, 12.387, 9.581], [11.868, 10.444, 12.977], [4.921, 2.382, 9.257], [3.166, 8.826, 3.149], [2.21, 10.416, 10.788], [1.466, 8.583, 6.978], [14.271, 4.595, 7.632], [0.307, 9.279, 3.319], [8.734, 0.699, 4.935], [5.834, 12.262, 13.322], [8.537, 7.337, 8.598], [11.676, 8.914, 3.964], [5.537, 11.032, 10.661], [8.565, 8.528, 3.273], [3.078, 3.831, 4.903], [3.286, 4.591, 7.538], [6.351, 5.131, 4.718], [12.322, 14.792, 4.145], [5.728, 5.996, 7.37], [10.677, 11.746, 2.025], [5.967, 0.283, 10.91], [13.526, 2.513, 5.869], [6.718, 11.886, 3.961], [13.211, 1.1, 1.735], [13.623, 8.589, 7.784], [0.731, 6.17, 10.659], [6.419, 1.225, 1.317], [8.181, 5.366, 0.442], [8.854, 12.066, 10.483], [9.696, 10.192, 14.771], [8.847, 6.229, 4.893], [6.099, 9.995, 0.455], [8.085, 7.894, 12.92], [11.077, 11.178, 5.594], [8.111, 3.164, 2.226], [6.051, 7.692, 2.305], [11.815, 6.939, 10.46], [2.171, 10.698, 14.224], [10.992, 3.292, 4.993], [9.927, 1.483, 10.892], [14.819, 8.232, 0.719], [8.68, 13.916, 1.685]]}}, "structure_relaxed_by_dft": {"cubic_cell_side_angstrom": 15.054, "positions_angstrom": {"Ge": [[0.801, 13.619, 6.108], [6.657, 14.291, 5.385], [14.117, 7.768, 12.349], [14.394, 2.912, 9.805], [3.817, 10.914, 1.287], [10.02, 6.317, 12.167]], "In": [[14.139, 4.272, 3.518], [8.785, 13.033, 13.524], [3.956, 0.228, 7.536], [12.44, 14.814, 11.508], [6.82, 11.094, 6.789], [0.633, 14.653, 9.349], [3.46, 2.816, 0.127], [8.474, 14.85, 9.24], [2.133, 14.201, 1.06], [6.936, 8.576, 10.777], [2.502, 11.485, 8.074], [2.687, 8.005, 9.642], [0.781, 1.002, 12.659], [5.415, 5.685, 14.658], [2.083, 6.311, 1.136], [2.468, 5.337, 12.761]], "Se": [[4.157, 4.776, 1.806], [1.07, 4.198, 14.739], [14.988, 13.754, 11.761], [2.962, 0.479, 13.963], [3.528, 7.445, 14.04], [4.182, 13.069, 2.14], [14.84, 12.46, 7.944], [4.609, 3.8, 12.918], [1.566, 2.254, 10.46], [6.411, 13.631, 7.684], [4.829, 0.75, 5.102], [13.25, 0.973, 9.105], [2.742, 12.43, 5.587], [10.81, 4.809, 13.826], [1.302, 0.79, 6.873], [4.86, 9.984, 8.095], [3.173, 13.722, 9.484]], "Te": [[8.139, 1.07, 13.054], [1.851, 1.237, 2.952], [0.056, 12.506, 0.438], [10.349, 1.058, 0.33], [14.366, 13.229, 3.975], [14.52, 10.069, 10.963], [8.473, 4.999, 10.485], [12.705, 6.916, 6.103], [4.928, 6.548, 10.421], [7.67, 2.238, 7.398], [10.562, 14.133, 7.353], [1.272, 5.917, 4.165], [13.278, 2.025, 13.356], [9.338, 10.19, 7.7], [11.753, 5.415, 2.574], [9.973, 3.908, 7.83], [12.634, 6.452, 0.119], [13.0, 4.155, 11.629], [11.636, 13.604, 14.04], [11.639, 12.651, 9.672], [12.09, 10.822, 13.321], [5.137, 2.237, 9.366], [3.267, 9.036, 3.104], [2.246, 10.463, 10.965], [1.606, 8.702, 7.11], [14.594, 4.524, 7.732], [0.462, 9.452, 3.278], [8.879, 0.658, 5.236], [5.95, 12.362, 13.4], [8.711, 7.37, 8.836], [11.626, 8.73, 4.235], [5.628, 11.094, 10.713], [8.303, 8.697, 3.274], [3.067, 3.895, 5.048], [3.423, 4.564, 7.667], [6.315, 5.247, 4.775], [12.74, 0.275, 3.506], [5.936, 5.96, 7.625], [10.426, 12.04, 2.132], [6.121, 0.198, 11.071], [13.657, 2.597, 5.899], [6.877, 12.0, 4.169], [14.502, 1.873, 1.806], [13.984, 8.574, 7.887], [0.747, 6.22, 10.719], [5.956, 1.277, 1.022], [8.051, 5.144, 0.399], [9.092, 12.264, 10.698], [9.898, 10.394, 14.987], [8.759, 6.447, 4.901], [6.11, 10.117, 0.231], [8.248, 7.955, 13.234], [11.147, 10.982, 5.755], [7.519, 3.171, 2.243], [5.987, 7.757, 2.216], [11.906, 7.468, 10.754], [2.071, 10.984, 14.39], [11.052, 3.436, 5.238], [10.049, 1.519, 11.058], [14.948, 8.237, 0.842], [8.745, 14.174, 1.527]]}}, "run_times": ["melt and quench on a learned NEP in LAMMPS, and an anneal on PET-MAD-S 1.6, 6 runs (100 atoms): 941 to 1,552 s each on 4 vCPUs (AMD EPYC).", "r²SCAN+rVV10 relaxation in VASP, 6 runs (100 atoms): 1,034 to 1,555 s each on 16 vCPUs (AMD EPYC, Intel Xeon).", "r²SCAN response to a field in VASP, with no result, 2 runs: 3,955 to 8,017 s each on 16 vCPUs (AMD EPYC).", "r²SCAN+rVV10 elastic constants in VASP, 6 runs (100 atoms): 1,070 to 1,684 s each on 16 vCPUs (AMD EPYC).", "HSE06 levels in VASP, 4 runs (100 atoms): 196 to 306 s each on 16 vCPUs (AMD EPYC).", "r²SCAN optical spectrum in VASP, 4 runs (100 atoms): 528 to 743 s each on 16 vCPUs (AMD EPYC, Intel Xeon).", "r²SCAN response to a field in VASP, 2 runs (100 atoms): 1,692 to 1,936 s each on 16 vCPUs (Intel Xeon).", "r²SCAN+rVV10 force constants in VASP, 2 runs (100 atoms): 699 to 826 s each on 16 vCPUs (AMD EPYC)."]}